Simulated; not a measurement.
{"formula": "HfSnSi2O7", "space_group": "C2", "property": "point defect", "of": {"defect": "Al on Hf's site"}, "method": {"name": "r²SCAN supercell at one k-point, searched from several starting structures in PBEsol, relaxed in VASP, given its energies by single points in our DFT code, corrected for its size, and set against HSE06's band edges", "program": "VASP 6.6.1 for the supercells' structures, with our DFT code for their energies, our DFT code for the band edges and the permittivity, and pydefect 0.10.1 for the correction", "known_error": "Twenty-four acceptors' levels were 0.26 eV from measured ones on average, and mostly too deep, and localised holes were up to 0.8 eV too deep; formation energies were 0.5 eV off for Schottky and Frenkel pairs, nearly all in halides, and a like calculation of neutral oxygen vacancies was 0.8 eV off. All those tests but the oxygen vacancies' had VASP's energies for the supercells, and not our DFT code's. The cells weren't relaxed again in our DFT code, which would usually change the energies only slightly."}, "notes": ["Charges from +1 to −1 were calculated, in a supercell of 88 atoms whose images lie 10.6 Å apart. There, at one mean-value k-point, away from Γ, VASP relaxed nine defect structures with PBEsol, and then, with r²SCAN, the best at each charge that the defect held. A relaxation stops, often at its first step in the second functional, once it is predicted to gain under 4 meV more in the first or 8 meV in the second, and that gain is counted. One that runs out of steps may have up to 50 meV left. The size correction (after Kumagai and Oba) uses a static permittivity of 11 to 68 by axis.", "This Al has no valence electron left to give once the defect's charge is −1, so at +1 the further holes are on the host's atoms. Only the nearest neighbours are listed, so longer bonds may be left out. HSE06 often makes so wide a gap too narrow, by a few tenths of an eV or, in the widest, by over 2 eV, so levels may lie further from one edge or both than is given, and one just inside the true gap may be missed. The edges' error also passes into the formation energies of charged states, and of those with a shallow or localised carrier.", "The remaining notes are on the crystal's structure and ground state.", "The gap in r²SCAN is typically 20 to 30% too narrow, by our tests."], "caution": "Some of these results are doubtful; see the notes after them.", "values": {"host_band_gap_eV": 4.16, "stable_charges": [1, 0, -1], "transition_levels": [{"charges": "+1/0", "above_valence_band_eV": null, "below_conduction_band_eV": null}, {"charges": "0/-1", "above_valence_band_eV": null, "below_conduction_band_eV": null}], "formation_energy_with_fermi_level_at_valence_band_top_eV": {"+1": -0.01, "0": null, "-1": 2.25}, "formation_energy_with_fermi_level_in_mid_gap_eV": 0.16, "growth_for_these_energies": {"favours_the_defect": "most", "chemical_potentials_from_elements_at_0_K_eV": {"Al": -4.09, "Hf": -6.04}, "in_equilibrium_with": ["the phases into which the crystal would decompose, in its place", "elemental Sn", "solid SiO₂ from the Materials Project", "solid SnO₂ from the Materials Project", "solid HfSiO₄ from the Materials Project", "solid Al₂SiO₅ from the Materials Project"]}, "unpaired_electrons": {"+1": 0, "0": 1, "-1": 0}}, "structure": {"cell": {"a": 7.013, "b": 8.667, "c": 4.661, "beta": 100.49}, "sites": [["Hf", "2a", 0, 0, 0], ["Sn", "2a", 0, 0.3931, 0], ["Si", "4c", 0.2111, 0.6812, 0.428], ["O", "2b", 0, 0.6268, 0.5], ["O", "4c", 0.1373, 0.1926, 0.2632], ["O", "4c", 0.1808, 0.8404, 0.2381], ["O", "4c", 0.2081, 0.0447, 0.7575]], "relaxed_in": "r²SCAN", "starting_structure": "a calculated one from the Open Quantum Materials Database"}, "ground_state": {"method": "r²SCAN", "program": "our DFT code", "energy_above_hull_meV_per_atom": 97, "magnetic_order": "none"}, "notes_on_the_results": {"notes": ["Aligned by the mean electrostatic potential, HSE06's valence-band top lies 0.46 eV below r²SCAN's, and its conduction-band bottom 0.28 eV above r²SCAN's, whose gap is 3.42 eV with the supercell's settings. These values leave out spin–orbit coupling, which narrows the ground state's gap by 0.04 eV. Unless it is said below, a deep level stays put while those edges move, so its depth changes by that edge's shift.", "The formation energies and levels are from single points in our DFT code with r²SCAN, at the same k-point, on the structures that VASP relaxed: the perfect cell's and the defect's at charges of +1, 0 and −1, and also as the trapped hole distorts it. The elements' energies are our DFT code's too, as the chemical potentials are. The structures, the spins, the orbitals that decide which states count and the relaxation that follows a capture are VASP's. So are r²SCAN's own gap and band edges above, and the energy by which the perfect crystal traps a carrier, which therefore compares only roughly with the energies here.", "The charges' crossing (+1/−1) lies 1.13 eV above the valence-band top.", "At a charge of −1, it has 6 O at 1.90 to 2.03 Å, where Hf had 6 O at 2.04 to 2.19 Å. At a charge of +1, it has 5 O at 1.88 to 2.14 Å, where Hf had 6 O at 2.04 to 2.19 Å (of which 1 O is now 2.31 Å away). At a charge of 0 the defect has the localised hole. 50% of its orbital is on one Sn, with 27% in all on three O nearby. The Sn's 4 bonds to O, of 2.23 to 2.43 Å, shorten by between 0.11 and 0.22 Å.", "These energies put the crystal 97 meV per atom above its competing phases of other formulas, so it is taken as level with them, which narrows the chemical potentials' range or fixes them.", "The following capture's numbers are only for information, and aren't settled, since the energy of one of its two charges isn't. At a charge of 0 the defect can capture an electron from the conduction-band bottom, which frees 2.86 eV. The atoms then move, by 2.9 amu^½ Å in mass-weighted distance, and give 1.25 eV to phonons, so the emission peaks at 1.61 eV. Of that relaxation, 0.37 eV is the correction for the cell's size, mostly for the ions' polarisation beyond it. The motion and its forces are only those within the cell. By the forces that set off that motion, the phonons' mean energy is 67 meV, and so the Huang–Rhys factor is 19. That makes the band 0.68 eV wide at half its height in the cold, and 0.73 eV at 300 K. The two states' parabolas cross 0.52 eV up, which is the classical barrier to capture without light. Any error in HSE06's gap passes into these energies.", "A hole traps itself beside it by 1.28 eV, and in the perfect crystal by 1.29 eV, both by VASP, so the defect hardly binds it, and the energy and levels at a charge of 0 aren't counted.", "These numbers aren't settled, and are only for information. With the Fermi level at the valence-band top, the formation energy came out at 0.94 eV at a charge of 0. A localised carrier's energy is from an orbital of the distorted cell without it, and moves with its band edge from r²SCAN to HSE06. Counted from the valence-band top, the runs put the level (+1/0) at 0.95 eV and the level (0/−1) at 1.30 eV.", "O₂ is taken as no richer than at 1000 K and 1 bar, and all else is at 0 K. With the Fermi level less than 0.01 eV above the valence-band top, or less than 1.92 eV below the conduction-band bottom, its energy is below zero, so it would form until it had pushed the Fermi level back. No growth is in equilibrium with so unstable a crystal. Its own atoms' chemical potentials are on average 0.10 eV higher than those that are used, and one element's may be many times that, which would shift the formation energies, but not the levels."]}, "run_times": {"this_property": ["Our DFT code, r²SCAN single point (11 atoms, 75 k-points): 14 s on 4 vCPUs (Intel Xeon).", "Our DFT code, HSE06 single point (11 atoms, 36 k-points): 23 s on 16 vCPUs (AMD EPYC).", "Our DFT code, r²SCAN single point with band energies (11 atoms, 196 k-points, bands at 4 k-points): 20 s on 4 vCPUs (Intel Xeon).", "Our DFT code, r²SCAN DFPT Γ-point phonons, permittivity and Born charges with their ground state (11 atoms, 75 k-points, further k-points of its own for the field's response): 23 s on 16 vCPUs (AMD EPYC).", "pydefect, finite-size charge corrections, 16 runs: 2 to 4 s each on 4 vCPUs, summing to 41 s.", "Our DFT code, r²SCAN single point, 5 runs (88 atoms, 1 k-point): from 24 s (charged cell) to 49 s (spin-polarised) on 4 vCPUs (Intel Xeon), summing to 2.8 min.", "Our DFT code, r²SCAN single point with band energies (11 atoms, 196 k-points, bands at 18 k-points): 15 s on 4 vCPUs (Intel Xeon).", "Its runs, timed or not, include those on the perfect crystal, and any on an element, but not those behind its hull of competing phases."]}}